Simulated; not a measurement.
{"formula": "C18H12F3NO3", "space_group": "P-1", "property": "band gap", "method": {"name": "HSE06, without phonons or spin–orbit coupling, but for the values that name the coupling", "program": "dft", "known_error": ""}, "notes": ["HSE06's band edges were sought on its k-mesh, at points where the ground state's bands lie at or near their edges, and where its own levels pointed to a narrower gap. So a place that symmetry doesn't fix is usually taken from those bands, and is only rough.", "Coordinates of k are in the reciprocal axes of the conventional cell."], "caution": "The crystal's structure or ground state is in some doubt; see the notes after the results.", "structure": {"cell": {"a": 6.572, "b": 9.479, "c": 12.165, "alpha": 77.01, "beta": 84.3, "gamma": 80.77}, "sites": [["C", "2i", 0.0245, 0.3149, 0.3617], ["C", "2i", 0.0795, 0.7177, 0.9517], ["C", "2i", 0.1534, 0.8747, 0.5872], ["C", "2i", 0.1737, 0.3965, 0.3184], ["C", "2i", 0.1651, 0.6376, 0.5739], ["C", "2i", 0.2466, 0.8378, 0.3086], ["C", "2i", 0.2703, 0.6925, 0.8768], ["C", "2i", 0.2327, 0.8703, 0.192], ["C", "2i", 0.3414, 0.5512, 0.8613], ["C", "2i", 0.397, 0.1735, 0.8342], ["C", "2i", 0.3651, 0.3595, 0.2551], ["C", "2i", 0.3828, 0.2062, 0.7178], ["C", "2i", 0.3764, 0.808, 0.8242], ["C", "2i", 0.4416, 0.2173, 0.2408], ["C", "2i", 0.4385, 0.8001, 0.3545], ["C", "2i", 0.4614, 0.7672, 0.4802], ["C", "2i", 0.4106, 0.8653, 0.1202], ["C", "2i", 0.4789, 0.4736, 0.2052], ["H", "2i", 0.1415, 0.5066, 0.3341], ["H", "2i", 0.1059, 0.8453, 0.3628], ["H", "2i", 0.0822, 0.8998, 0.1577], ["H", "2i", 0.2577, 0.1782, 0.8898], ["H", "2i", 0.2331, 0.2374, 0.6821], ["H", "2i", 0.2574, 0.4616, 0.9013], ["H", "2i", 0.3597, 0.1265, 0.2797], ["H", "2i", 0.3179, 0.9181, 0.8337], ["H", "2i", 0.4222, 0.583, 0.2176], ["H", "2i", 0.4427, 0.3386, 0.4952], ["H", "2i", 0.4639, 0.1491, 0.4974], ["H", "2i", 0.4004, 0.8906, 0.0294], ["O", "2i", 0.0223, 0.1719, 0.3544], ["O", "2i", 0.1923, 0.9968, 0.5765], ["O", "2i", 0.2248, 0.5213, 0.5475], ["N", "2i", 0.2667, 0.7599, 0.547], ["F", "2i", 0.0343, 0.8578, 0.9631], ["F", "2i", 0.089, 0.315, 0.0868], ["F", "2i", 0.097, 0.6342, 0.0572]], "relaxed_in": "r²SCAN+rVV10", "starting_structure": "a measured one from the Crystallography Open Database"}, "values": {"band_gap_eV": 3.6, "gap_type": "indirect, but nearly direct", "valence_top_at": "near k = (0.17, 0.17, −0.17)", "conduction_bottom_at": "zone-boundary point k = (0, 0.5, 0)", "least_direct_gap_eV": 3.62, "least_direct_gap_at": "near k = (0.12, 0.21, −0.01)", "band_gap_with_spin_orbit_eV": 3.6}, "ground_state": {"method": "r²SCAN+rVV10", "program": "dft", "energy_above_hull_meV_per_atom": 267, "band_gap_eV": 2.87, "magnetic_order": "none"}, "notes_on_the_results": {"notes": ["Spin–orbit coupling doesn't change the gap in r²SCAN on this structure, and so is taken not to change HSE06's.", "The remaining notes are on the crystal's structure and ground state.", "The crystal's relaxation moved far from the starting structure.", "Its volume ends 9% smaller than in the measured structure from which it began. The calculation leaves out thermal and zero-point expansion."]}, "run_times": {"this_property": ["HSE06 single point with band energies (74 atoms, 12 k-points, bands at 6 k-points): 65 s on 32 vCPUs (Intel Xeon).", "r²SCAN single point, 2 runs (74 atoms): 27 s (18 k-points) and 63 s (64 k-points) on 16 vCPUs (Intel Xeon).", "r²SCAN single point with band energies, 3 runs (74 atoms, 18 k-points): from 29 s (bands at 15 k-points) to 59 s (bands at 80 k-points) on 16 vCPUs (Intel Xeon), summing to 2.2 min.", "r²SCAN+SOC single point with band energies (74 atoms, 18 k-points, with a search for the band edges over many further k-points): 61 s on 16 vCPUs (Intel Xeon).", "Together these used 1.8 vCPU-hours.", "Of these, the runs added for a study of the band edges with spin–orbit coupling (methods run: r²SCAN, r²SCAN+SOC) used 75 vCPU-minutes.", "A calculation may also rest on runs that weren't added for it."]}}